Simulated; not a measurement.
{"step": "CH3CH(OH)CH2NCH2* → CH3CH(O)CH2NCH2* + H*", "face": "δ-Ni₂Si(100)", "about": "Part of a network of reactions for the thermal atomic layer deposition of Ni2Si on itself. The slab was cut from the crystal at rev-vdW-DF2's lattice (a = 5.016, b = 3.715, c = 7.040 Å), and is 6.9 Å thick, with its lowest 44% of atoms held and Ni outermost. In rev-vdW-DF2 it had the lowest surface energy, by only 1 to 3%, of 57 endings of 9 low-index faces that aren't polar, each in its smallest cell, at chemical potentials midway between those of the film's equilibria with its two neighbouring solids. In rev-vdW-DF2's tests of this slab with Cl, CO and an adatom, a finer k-mesh than the energies' moved an energy of adsorption by up to 0.007 eV (0.5%), a wider cell (where the site was the same) by 0.009 eV (0.7%), and more held layers by 0.07 eV (5.0%), where the percentages are of those energies' mean size. The film is taken to be this form of the crystal, though it may grow in another, or be amorphous.", "method": "Plane-wave PAW DFT in our DFT code. rev-vdW-DF2 made the structures and vibrations, from starts that learned potentials proposed, and r²SCAN+rVV10, optB88-vdW and RPBE are single points on those structures. optB88-vdW is close kin to rev-vdW-DF2, so their agreement shows little, and RPBE has no dispersion, so it binds large fragments too weakly. A star marks what is adsorbed. Each fragment is alone in its cell on a clean face, where a film that grows is crowded and rough. Energies are electronic, with no zero-point energy unless they say so. The slab is Ni48Si24, with its lowest 32 atoms held, in a cell of 1.05 nm² by 25 Å, with a dipole correction. Its k-mesh is 2×2 shifted for structures and 3×3 for energies, which are extrapolated from a Gaussian smearing of 0.2 eV. Each energy had a search for lower electronic states. rev-vdW-DF2's also tested for a magnet, and the other methods have spin only where it found one. Wavenumbers are with the slab held still, so by the reduced mass the stretch of a bond to one of its atoms is too low, by up to about half where that atom is much the lighter. Reactants and products are each at their lowest found, and apart, from runs that aren't among those timed here. Free molecules and solids were relaxed in rev-vdW-DF2 too, in cells and meshes of their own, and each method has one cutoff for them and the slab. Atoms count as bonded within 1.22 times the sum of their covalent radii plus 0.1 Å, and hollows of different stacking aren't told apart.", "search": "The learned potential PET-MAD began 18 scans and 40 guesses with the bonds half made, and refined the lowest, which it also tried at 24 other places. Another learned potential climbed from 32 copies of the lowest tops. DFT tried 3 of the lowest paths, and a lower one may exist. Moves between sites and conformers are taken to be faster than the step. One calculator jumped between all these structures, which is the likely cause of any warning on its trajectory's energy.", "known_errors": ["Against 15 barriers of small molecules on Ru, Rh, Ir and NiAl, derived from measurements (three are those of functionals that match molecular beams, one of them RPBE), the mean absolute error was 0.41 eV (46% of the mean size) in rev-vdW-DF2, 0.50 (55%) in r²SCAN+rVV10, 0.35 (39%) in optB88-vdW and 0.16 (18%) in RPBE. On average rev-vdW-DF2 put the 7 from the gas 0.56 eV (77%) too low, the 5 splittings on the surface 0.29 eV (31%) too low and the 3 recombinations 0.28 eV (22%) too high. In rev-vdW-DF2, 29 differences between them of over 0.2 eV (0.87 on average) were 58% off, and 86% had the right sign. So rev-vdW-DF2 missed our pass mark (0.2 eV and 25%, with differences under 50% off and 85% right in sign). RPBE met it. Trends between faces are barely tested. No measured case had a halogen, a precursor or a large ligand, or was on Mo or a silicide.", "A random 162 steps were searched again on PET-MAD alone, about three times as hard and from another seed. In rev-vdW-DF2 its top was over 0.1 eV lower (about 14% of a typical barrier) in 24, and that much higher in 11. Only 10 of the lower ones were converged saddles that lead to the products, and those were at most 0.5 eV lower.", "As a test of the program alone, VASP made r²SCAN+rVV10 single points on the same structures for 1099 steps of smaller fragments without spin. Its barriers differed from our DFT code's by a mean 0.004 eV (0.6% of their mean size), and by at most 0.03."], "outcome": "The top is a saddle that was converged on DFT's forces, with a negative curvature along its mode. DFT relaxations from its two sides gave the structures before and after it. Those could stop at 0.05 eV/Å, so either may be a shelf and no true minimum.", "top_above_the_reactants_eV": {"rev-vdW-DF2": 0.8, "r²SCAN+rVV10": 0.8, "optB88-vdW": 0.88, "RPBE": 1.2, "range": "0.40 eV, 43% of their mean size (0.08 eV without RPBE)"}, "top_above_the_free_molecule_eV": {"rev-vdW-DF2": -1.09, "r²SCAN+rVV10": -1.38, "optB88-vdW": -1.04, "RPBE": 0.46, "range": "1.84 eV, 185% of their mean size (0.34 eV without RPBE)", "signs": "differ, but only by RPBE's"}, "reaction_energy_eV": {"rev-vdW-DF2": -0.44, "r²SCAN+rVV10": -0.48, "optB88-vdW": -0.46, "RPBE": -0.26, "range": "0.22 eV, 54% of their mean size (0.04 eV without RPBE)", "signs": "agree"}, "rates": {"about": "By transition-state theory, at kT/h over the highest in free energy of the top and the two sides, with no tunnelling, diffusion or count of equivalent paths. Where two fragments meet, a constant is per site, and is to be multiplied by both coverages. The adsorbate's atoms vibrate harmonically on a rigid slab, with imaginary modes and those under 50 cm⁻¹ raised to that, which understates the entropy of what is loosely bound.", "°C": [200, 300, 400], "forward": {"rev-vdW-DF2_zero_point_change_to_the_top_eV": -0.18, "rev-vdW-DF2_prefactor_over_the_top_at_300_°C_per_s": "2.9e+11", "log10_rate_constant_per_s": {"rev-vdW-DF2": [4.9, 6.1, 6.9], "r²SCAN+rVV10": [4.9, 6.0, 6.9], "optB88-vdW": [4.0, 5.3, 6.3], "RPBE": [0.6, 2.5, 3.9], "range": [4.3, 3.6, 3.0], "range_without_RPBE": [0.9, 0.8, 0.6]}}, "backward": {"rev-vdW-DF2_zero_point_change_to_the_top_eV": -0.05, "rev-vdW-DF2_prefactor_over_the_top_at_300_°C_per_s": "7.0e+11", "log10_rate_constant_per_s": {"rev-vdW-DF2": [-0.8, 1.4, 3.0], "r²SCAN+rVV10": [-1.2, 1.1, 2.7], "optB88-vdW": [-1.9, 0.5, 2.2], "RPBE": [-3.2, -0.6, 1.3], "range": [2.4, 2.0, 1.7], "range_without_RPBE": [1.1, 0.9, 0.8]}}, "from_the_gas": {"about": "Of an ideal gas that is trapped at every collision, and then either leaves or takes this step, on 15 sites a nm².", "collisions_per_site_and_s_at_10_Pa": [8700.0, 7900.0, 7300.0], "log10_chance_per_collision": {"rev-vdW-DF2": [0.0, 0.0, 0.0], "r²SCAN+rVV10": [0.0, 0.0, 0.0], "optB88-vdW": [0.0, 0.0, 0.0], "RPBE": [-10.4, -9.7, -9.2], "range": [10.4, 9.7, 9.2], "range_without_RPBE": [0.0, 0.0, 0.0]}}}, "in_rev-vdW-DF2": {"apart": {"CH3CH(OH)CH2NCH2*": "N to 1 Ni; O to 1 Ni", "CH3CH(O)CH2NCH2*": "N to 1 Ni; O to 1 Ni and 1 Si", "H*": "H to 2 Ni"}, "along_the_path": {"before": {"eV_against_the_top_on_the_structures_mesh": -0.78, "parting_O14–H15_Å": 0.99, "bonded": "C to 1 Ni; N to 1 Ni and 1 Si; O to 1 Ni"}, "top": {"eV_against_the_top_on_the_structures_mesh": 0.0, "parting_O14–H15_Å": 1.61, "bonded": "C to 1 Ni; N to 1 Ni and 1 Si; O to 1 Ni; H to 1 Ni"}, "after": {"eV_against_the_top_on_the_structures_mesh": -0.58, "parting_O14–H15_Å": 3.2, "bonded": "C to 1 Ni; N to 1 Ni and 1 Si; O to 1 Ni; H to 2 Ni"}}, "at_the_top": {"bonds_to_the_slab_Å": {"C1–Ni(s)": [2.0], "N4–Si(s)": [1.89], "N4–Ni(s)": [2.04], "O14–Ni(s)": [1.9], "H15–Ni(s)": [1.6]}, "own_bonds_Å": {"C1–N4": 1.39, "N4–C5": 1.48, "C5–C8": 1.55, "C8–C10": 1.53, "C8–O14": 1.41}, "bader_charge_e": -0.98, "bader_charges_e": {"C1": 0.28, "N4": -1.32, "C5": 0.3, "C8": 0.55, "C10": 0.02, "O14": -0.99}, "work_function_eV": {"clean": 4.95, "with_it": 4.25}, "d_band_centre_of_the_bonded_atoms_when_clean_eV": -1.33, "largest_move_of_a_slab_atom_Å": 0.27, "wavenumbers_cm-1": "719i 78 111 167 200 217 237 255 339 364 374 422 470 498 608 658 797 812 869 884 891 933 1048 1071 1093 1146 1193 1209 1247 1281 1312 1330 1348 1409 1427 1437 1441 2862 2927 2932 2975 3000 3010 3027 3108", "structure_Å": "C1 0.00 0.00 1.76; H2 0.48 0.11 2.73; H3 -0.91 0.58 1.60; N4 0.07 -1.25 1.17; C5 0.68 -2.35 1.93; H6 -0.02 -2.60 2.75; H7 0.74 -3.23 1.27; C8 2.07 -2.09 2.56; H9 1.96 -1.32 3.36; C10 2.56 -3.38 3.21; H11 1.85 -3.75 3.96; H12 2.69 -4.16 2.44; H13 3.53 -3.21 3.69; O14 3.03 -1.58 1.66; H15 2.45 -0.24 0.97; Ni(s) 1.15 0.14 0.12; Si(s) -0.52 -1.52 -0.61; Ni(s) 3.66 -2.43 0.08"}}, "notes": ["No barrier was sought between the gas and its adsorbed state."], "run_times": ["a search for a fragment's poses with the learned potential PET-MAD (87 atoms): 651 s on 16 vCPUs (Intel Xeon).", "a search for a step's saddles with the learned potential PET-MAD (87 atoms): 683 s on 16 vCPUs (AMD EPYC).", "rev-vdW-DF2 search for a saddle and its ends in our DFT code, with the learned potential PET-MAD choosing the steps (87 atoms): 956 s on 16 vCPUs (Intel Xeon).", "rev-vdW-DF2 relaxation of a slab in our DFT code (72 atoms): 23 s on 16 vCPUs (AMD EPYC).", "rev-vdW-DF2 single point on a slab in our DFT code, with a search for lower electronic states, 3 runs (72 to 87 atoms): 17 to 735 s each on 16 vCPUs (AMD EPYC, Intel Xeon).", "r²SCAN+rVV10 single point on a slab in our DFT code, with a search for lower electronic states, 2 runs (72 to 87 atoms): 100 to 171 s each on 16 vCPUs (AMD EPYC).", "optB88-vdW single point on a slab in our DFT code, with a search for lower electronic states, 2 runs (72 to 87 atoms): 37 to 68 s each on 16 vCPUs (AMD EPYC, Intel Xeon).", "RPBE single point on a slab in our DFT code, with a search for lower electronic states, 2 runs (72 to 87 atoms): 30 to 181 s each on 16 vCPUs (AMD EPYC, Intel Xeon).", "searches for saddles and their ends with a learned potential, and not DFT (87 atoms): 21 s on one shared H100.", "rev-vdW-DF2 force constants of an adsorbate by finite differences in our DFT code, 3 runs (87 atoms): 424 to 545 s each on 16 vCPUs (AMD EPYC)."]}